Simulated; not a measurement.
{"material": "amorphous Si₀.₈Nb₀.₂O₂.₁ on SiGe₃", "family": "amorphous insulators on silicon, germanium and other cubic channels", "design": {"channel": "SiGe3", "host": "Si", "guest": "Nb", "share": 0.2, "nitrogen": 0}, "what": "one periodic stack of amorphous Si₀.₈Nb₀.₂O₂.₁ and SiGe₃(001), with two interfaces", "formula": "Nb8Ge64O100Si56", "method": "A stack is periodic, with two abrupt interfaces on SiGe₃(001), and has no native oxide, interlayer, hydrogen or fixed charge. The insulator has just enough extra anions to take the electrons of the faces' cut bonds. The channel is an unstrained, ordered cell of eight atoms, and not a random alloy. The insulator was melted and quenched between the faces by the learned potential PET-MAD, with every mass set to 25 u, under restraints that keep the channel whole, its back bonds free of anions, the anions apart and the film unpolarised. Then r²SCAN relaxed it for up to about eight steps at one k-point, with the channel's inner planes held, and lined up the two sides by the potentials at their atoms. The insulator's edges are medians over 6 cells of the glass alone, which PET-MAD quenched and r²SCAN relaxed. They are from PBE0 with 1/ε∞ of exact exchange, in one snapshot of PET-MAD's zero-point and 300 K vibrations. The channel's edges are HSE06's at r²SCAN's lattice, with the valence edge raised as spin–orbit coupling raises r²SCAN's. The code is our DFT code, but for the channel's lattice and spin–orbit shift and the glass's ε∞, which are VASP's.", "check_against_measurements": {"summary": "This method failed its check, against internal photoemission from one group on 12 channels and photoemission from seven groups on silicon. Between channels, a change in the insulator's conduction edge over the channel's valence edge was 0.68 eV off (root mean square), where 0.5 was allowed and predicting no change gives 0.70. A change of insulator was 0.69 eV off for electrons, against 0.64, and 0.87 for holes, against 0.92. Without silica, both were about twice as far off as predicting no change. Against internal photoemission, the conduction edges of insulators other than silica lay 0.5 eV too low on silicon, on average, and 0.5 eV too high on germanium. Barriers for holes were 0.7 eV too high on average, and Al₂O₃'s and HfO₂'s on silicon 0.9 to 2.3 eV too high. Nine of the alloy channels weren't compared, SiGe among them. The channel's gap, which the barrier for electrons subtracts, is unchecked, as are the density, the permittivity and the bonds.", "properties": {}}, "caveats": ["The potential feels no long-range field, and it sets where the ions near the interface end up, and so the interface's dipole. Melting eight pairs again in r²SCAN moved their mean barriers by up to 0.7 eV, and the standard errors leave that out.", "A stack has a gap if r²SCAN gives it over 0.3 eV at its one k-point. The others are averaged in, and the mean is unsound if they are the majority.", "By our own rule, a cell is partly crystallised if its cations' strongest Bragg peak is over half a perfect crystal's. Glassy ones have 0.15 to 0.4 of it, and some lie between.", "The hybrid's gaps of these glasses can miss those of real films by about 2 eV either way. Silica's is 9.9 eV against a measured 8.9 (Afanas'ev and Stesmans, 2000)."], "this_stack": {"electron_barrier_ev": 2.295, "hole_barrier_ev": 4.404, "r2scan_gap_at_one_k_point_ev": 0.53}, "mean_of_all_stacks": {"electron_barrier_ev": 2.147, "hole_barrier_ev": 4.56, "percent_with_a_gap": 80.0}, "partly_crystallised": false, "strongest_bragg_peak_of_the_cations": 0.197, "mean_atom_of_the_channel_faces": {"bonds_to_insulator_anions": 2.0, "bonds_to_insulator_cations": 0.0, "bonds_along_the_face": 0.0, "share_with_under_four_bonds": 0.062}, "largest_force_left_ev_angstrom": 0.066, "quench_ps": 13.8, "structure_from_learned_potential": {"lattice_angstrom": [[11.229, 0.0, 0.0], [0.0, 11.229, 0.0], [0.0, 0.0, 31.828]], "sites_fractional": [["Ge", 0.968, 0.9793, 0.4523], ["Ge", 0.2881, 0.2823, 0.4518], ["Ge", 0.9821, 0.4886, 0.4384], ["Ge", 0.2587, 0.7848, 0.4319], ["Ge", 0.4864, 0.9717, 0.4349], ["Ge", 0.7727, 0.2792, 0.442], ["Ge", 0.5238, 0.5561, 0.4417], ["Ge", 0.7646, 0.7553, 0.4326], ["Ge", 0.3688, 0.1316, 0.4001], ["Ge", 0.3692, 0.6298, 0.394], ["Ge", 0.8753, 0.1267, 0.4], ["Ge", 0.8806, 0.6205, 0.3899], ["Si", 0.1375, 0.3726, 0.4014], ["Si", 0.1174, 0.9026, 0.3954], ["Si", 0.6203, 0.3852, 0.4013], ["Si", 0.6323, 0.8764, 0.3904], ["Si", 0.2525, 0.0064, 0.3527], ["Si", 0.2471, 0.4966, 0.3541], ["Si", 0.7539, 0.0055, 0.3526], ["Si", 0.7449, 0.4961, 0.3533], ["Ge", 0.0072, 0.2525, 0.356], ["Ge", 0.0093, 0.7582, 0.3531], ["Ge", 0.5025, 0.2522, 0.3563], ["Ge", 0.5022, 0.7513, 0.3509], ["Ge", 0.1264, 0.1236, 0.3087], ["Ge", 0.3736, 0.3764, 0.3087], ["Ge", 0.1264, 0.6236, 0.3087], ["Ge", 0.3736, 0.8764, 0.3087], ["Ge", 0.6264, 0.1236, 0.3087], ["Ge", 0.8736, 0.3764, 0.3087], ["Ge", 0.6264, 0.6236, 0.3087], ["Ge", 0.8736, 0.8764, 0.3087], ["Ge", 0.0014, 0.9986, 0.2636], ["Ge", 0.2486, 0.2514, 0.2636], ["Ge", 0.0014, 0.4986, 0.2636], ["Ge", 0.2486, 0.7514, 0.2636], ["Ge", 0.5014, 0.9986, 0.2636], ["Ge", 0.7486, 0.2514, 0.2636], ["Ge", 0.5014, 0.4986, 0.2636], ["Ge", 0.7486, 0.7514, 0.2636], ["Ge", 0.3736, 0.1236, 0.2195], ["Ge", 0.3736, 0.6236, 0.2195], ["Ge", 0.8736, 0.1236, 0.2195], ["Ge", 0.8736, 0.6236, 0.2195], ["Si", 0.1264, 0.3764, 0.2195], ["Si", 0.1264, 0.8764, 0.2195], ["Si", 0.6264, 0.3764, 0.2195], ["Si", 0.6264, 0.8764, 0.2195], ["Si", 0.2486, 0.9986, 0.1764], ["Si", 0.2486, 0.4986, 0.1764], ["Si", 0.7486, 0.9986, 0.1764], ["Si", 0.7486, 0.4986, 0.1764], ["Ge", 0.0014, 0.2514, 0.1764], ["Ge", 0.0014, 0.7514, 0.1764], ["Ge", 0.5014, 0.2514, 0.1764], ["Ge", 0.5014, 0.7514, 0.1764], ["Ge", 0.1264, 0.1236, 0.1323], ["Ge", 0.3736, 0.3764, 0.1323], ["Ge", 0.1264, 0.6236, 0.1323], ["Ge", 0.3736, 0.8764, 0.1323], ["Ge", 0.6264, 0.1236, 0.1323], ["Ge", 0.8736, 0.3764, 0.1323], ["Ge", 0.6264, 0.6236, 0.1323], ["Ge", 0.8736, 0.8764, 0.1323], ["Ge", 0.0036, 0.9981, 0.0871], ["Ge", 0.2559, 0.2408, 0.0881], ["Ge", 0.0005, 0.4949, 0.0863], ["Ge", 0.2505, 0.7487, 0.0864], ["Ge", 0.4999, 0.0004, 0.0868], ["Ge", 0.7459, 0.2566, 0.0844], ["Ge", 0.5012, 0.4978, 0.0868], ["Ge", 0.7521, 0.7464, 0.0869], ["Ge", 0.3649, 0.105, 0.0396], ["Ge", 0.376, 0.623, 0.0427], ["Ge", 0.8821, 0.1311, 0.0437], ["Ge", 0.863, 0.6048, 0.0408], ["Si", 0.1342, 0.3688, 0.0478], ["Si", 0.1226, 0.8659, 0.043], ["Si", 0.6133, 0.3755, 0.0385], ["Si", 0.6315, 0.8819, 0.0463], ["Si", 0.2271, 0.9851, 0.9947], ["Si", 0.2596, 0.4804, 0.0052], ["Si", 0.7751, 0.9861, 0.0065], ["Si", 0.7099, 0.5189, 0.9949], ["Ge", 0.0458, 0.2228, 0.0007], ["Ge", 0.9709, 0.7578, 0.002], ["Ge", 0.4548, 0.2661, 0.9972], ["Ge", 0.5234, 0.7442, 0.0032], ["Si", 0.0162, 0.299, 0.6707], ["O", 0.1982, 0.5584, 0.5253], ["O", 0.9911, 0.785, 0.8649], ["O", 0.0374, 0.5171, 0.7536], ["O", 0.547, 0.9664, 0.8012], ["O", 0.9715, 0.071, 0.9243], ["O", 0.7536, 0.2351, 0.8216], ["O", 0.4939, 0.1001, 0.874], ["Si", 0.972, 0.3998, 0.8769], ["O", 0.5347, 0.134, 0.7456], ["Si", 0.759, 0.2293, 0.8717], ["O", 0.1008, 0.0581, 0.8569], ["O", 0.3752, 0.006, 0.6271], ["O", 0.7521, 0.0473, 0.9611], ["O", 0.7114, 0.7905, 0.4838], ["Si", 0.415, 0.1978, 0.9], ["O", 0.1578, 0.1282, 0.778], ["O", 0.0194, 0.9534, 0.7036], ["O", 0.5998, 0.5471, 0.5537], ["O", 0.0667, 0.2162, 0.7086], ["O", 0.0142, 0.4907, 0.9137], ["O", 0.9177, 0.4919, 0.8421], ["O", 0.5426, 0.3257, 0.6941], ["Si", 0.2598, 0.0783, 0.6087], ["O", 0.4136, 0.3171, 0.8725], ["Si", 0.757, 0.6637, 0.7577], ["O", 0.2496, 0.8735, 0.7672], ["O", 0.9505, 0.0191, 0.5853], ["O", 0.5306, 0.4755, 0.9236], ["O", 0.3846, 0.6352, 0.566], ["Si", 0.1246, 0.7367, 0.8577], ["O", 0.6149, 0.303, 0.5449], ["Si", 0.1426, 0.1125, 0.524], ["O", 0.8694, 0.8794, 0.0017], ["O", 0.5489, 0.3963, 0.6144], ["O", 0.7335, 0.1997, 0.4872], ["O", 0.1864, 0.7417, 0.4779], ["O", 0.6656, 0.6153, 0.4326], ["O", 0.1435, 0.0995, 0.9844], ["O", 0.9651, 0.2204, 0.6318], ["Si", 0.4986, 0.4235, 0.6605], ["O", 0.2028, 0.6566, 0.7404], ["O", 0.2454, 0.4601, 0.7881], ["O", 0.633, 0.6385, 0.986], ["O", 0.4548, 0.8766, 0.8705], ["O", 0.7717, 0.0902, 0.8815], ["O", 0.4043, 0.7379, 0.7131], ["O", 0.8836, 0.38, 0.46], ["O", 0.2723, 0.1591, 0.9066], ["O", 0.8483, 0.9721, 0.5024], ["Si", 0.1452, 0.5442, 0.9219], ["Si", 0.8153, 0.2357, 0.7758], ["O", 0.4764, 0.8241, 0.9577], ["O", 0.5163, 0.9388, 0.7133], ["O", 0.8686, 0.3075, 0.8905], ["Nb", 0.1761, 0.9874, 0.8113], ["O", 0.8847, 0.1138, 0.7635], ["O", 0.0661, 0.9998, 0.5022], ["Nb", 0.3623, 0.8131, 0.914], ["O", 0.523, 0.8009, 0.6377], ["O", 0.2707, 0.22, 0.6182], ["Si", 0.9028, 0.7655, 0.9046], ["Si", 0.4621, 0.9956, 0.8409], ["O", 0.0777, 0.3028, 0.8657], ["O", 0.8397, 0.7791, 0.7459], ["O", 0.8105, 0.5436, 0.7368], ["Si", 0.1501, 0.9767, 0.6834], ["Si", 0.4982, 0.6199, 0.7187], ["O", 0.5503, 0.7904, 0.545], ["O", 0.2366, 0.8514, 0.6859], ["O", 0.6956, 0.4866, 0.8658], ["O", 0.6643, 0.0617, 0.5505], ["Si", 0.7991, 0.5749, 0.85], ["Si", 0.2495, 0.3599, 0.6304], ["O", 0.0556, 0.1983, 0.5523], ["Si", 0.3543, 0.4037, 0.7606], ["O", 0.233, 0.4505, 0.5921], ["O", 0.1282, 0.643, 0.8191], ["Nb", 0.8996, 0.945, 0.7493], ["O", 0.7623, 0.6469, 0.8084], ["O", 0.0095, 0.9208, 0.7901], ["Si", 0.5449, 0.4149, 0.564], ["Si", 0.153, 0.5675, 0.7768], ["O", 0.5359, 0.5587, 0.6746], ["Nb", 0.4315, 0.8875, 0.6665], ["O", 0.1596, 0.6774, 0.9027], ["O", 0.7078, 0.2801, 0.7456], ["O", 0.3487, 0.3824, 0.9847], ["O", 0.4723, 0.2045, 0.9469], ["O", 0.2362, 0.0574, 0.5588], ["O", 0.1483, 0.0156, 0.6345], ["Si", 0.5656, 0.2722, 0.7406], ["O", 0.058, 0.2788, 0.9492], ["O", 0.5646, 0.9868, 0.4827], ["Si", 0.269, 0.7781, 0.7315], ["O", 0.2189, 0.8443, 0.8547], ["O", 0.3328, 0.0334, 0.8234], ["O", 0.8256, 0.8835, 0.9107], ["O", 0.651, 0.2862, 0.8986], ["Si", 0.8365, 0.0234, 0.9196], ["O", 0.8139, 0.6613, 0.8902], ["O", 0.9094, 0.3431, 0.7726], ["O", 0.9166, 0.8324, 0.4426], ["O", 0.4777, 0.3377, 0.7747], ["O", 0.7923, 0.8371, 0.5641], ["O", 0.9727, 0.7301, 0.9475], ["Si", 0.919, 0.4493, 0.7385], ["Nb", 0.4034, 0.4861, 0.8819], ["Si", 0.9476, 0.1662, 0.5847], ["O", 0.0064, 0.5796, 0.4829], ["O", 0.1765, 0.553, 0.9719], ["O", 0.2826, 0.2968, 0.7347], ["O", 0.1274, 0.3766, 0.6555], ["O", 0.0352, 0.7527, 0.5387], ["O", 0.3557, 0.4109, 0.6588], ["Nb", 0.6606, 0.9038, 0.5224], ["O", 0.409, 0.4165, 0.5438], ["Nb", 0.9322, 0.8937, 0.5456], ["O", 0.2024, 0.1853, 0.4867], ["Si", 0.1058, 0.6583, 0.5071], ["O", 0.8265, 0.2203, 0.5657], ["Si", 0.6588, 0.4272, 0.9103], ["Si", 0.5854, 0.0016, 0.7532], ["Si", 0.1899, 0.1864, 0.7331], ["O", 0.7464, 0.4551, 0.9508], ["O", 0.4355, 0.5481, 0.8338], ["O", 0.2398, 0.0723, 0.7059], ["Si", 0.7083, 0.1945, 0.5375], ["Si", 0.3054, 0.5165, 0.5556], ["O", 0.6155, 0.6694, 0.7429], ["O", 0.4098, 0.5226, 0.7388], ["O", 0.9226, 0.3905, 0.6916], ["O", 0.3773, 0.8696, 0.453], ["Nb", 0.1042, 0.1723, 0.9031], ["O", 0.4745, 0.6191, 0.4899], ["O", 0.2577, 0.9111, 0.9521], ["O", 0.3816, 0.657, 0.9103], ["O", 0.7228, 0.9728, 0.7475], ["Si", 0.5079, 0.6531, 0.5386], ["O", 0.2388, 0.4631, 0.8977]]}, "structure_after_r2scan": {"lattice_angstrom": [[11.229, 0.0, 0.0], [0.0, 11.229, 0.0], [0.0, 0.0, 31.828]], "sites_fractional": [["Ge", 0.9929, 0.9753, 0.4449], ["Ge", 0.2838, 0.2866, 0.4568], ["Ge", 0.98, 0.4851, 0.4387], ["Ge", 0.2602, 0.7772, 0.4326], ["Ge", 0.4832, 0.9707, 0.4349], ["Ge", 0.7702, 0.2742, 0.4429], ["Ge", 0.5249, 0.5569, 0.4412], ["Ge", 0.7614, 0.7658, 0.4365], ["Ge", 0.364, 0.1367, 0.4009], ["Ge", 0.3674, 0.6237, 0.394], ["Ge", 0.8774, 0.1244, 0.401], ["Ge", 0.8761, 0.6248, 0.3924], ["Si", 0.1366, 0.3678, 0.4007], ["Si", 0.1277, 0.8921, 0.392], ["Si", 0.6226, 0.3832, 0.4014], ["Si", 0.6311, 0.8786, 0.39], ["Si", 0.2562, 0.009, 0.3525], ["Si", 0.2439, 0.4941, 0.3536], ["Si", 0.7549, 0.0061, 0.3529], ["Si", 0.7457, 0.4981, 0.3541], ["Ge", 0.005, 0.2517, 0.3558], ["Ge", 0.0057, 0.755, 0.3526], ["Ge", 0.5018, 0.2521, 0.3564], ["Ge", 0.5009, 0.7501, 0.352], ["Ge", 0.1264, 0.1236, 0.3087], ["Ge", 0.3736, 0.3764, 0.3087], ["Ge", 0.1264, 0.6236, 0.3087], ["Ge", 0.3736, 0.8764, 0.3087], ["Ge", 0.6264, 0.1236, 0.3087], ["Ge", 0.8736, 0.3764, 0.3087], ["Ge", 0.6264, 0.6236, 0.3087], ["Ge", 0.8736, 0.8764, 0.3087], ["Ge", 0.0014, 0.9986, 0.2636], ["Ge", 0.2486, 0.2514, 0.2636], ["Ge", 0.0014, 0.4986, 0.2636], ["Ge", 0.2486, 0.7514, 0.2636], ["Ge", 0.5014, 0.9986, 0.2636], ["Ge", 0.7486, 0.2514, 0.2636], ["Ge", 0.5014, 0.4986, 0.2636], ["Ge", 0.7486, 0.7514, 0.2636], ["Ge", 0.3736, 0.1236, 0.2195], ["Ge", 0.3736, 0.6236, 0.2195], ["Ge", 0.8736, 0.1236, 0.2195], ["Ge", 0.8736, 0.6236, 0.2195], ["Si", 0.1264, 0.3764, 0.2195], ["Si", 0.1264, 0.8764, 0.2195], ["Si", 0.6264, 0.3764, 0.2195], ["Si", 0.6264, 0.8764, 0.2195], ["Si", 0.2486, 0.9986, 0.1764], ["Si", 0.2486, 0.4986, 0.1764], ["Si", 0.7486, 0.9986, 0.1764], ["Si", 0.7486, 0.4986, 0.1764], ["Ge", 0.0014, 0.2514, 0.1764], ["Ge", 0.0014, 0.7514, 0.1764], ["Ge", 0.5014, 0.2514, 0.1764], ["Ge", 0.5014, 0.7514, 0.1764], ["Ge", 0.1264, 0.1236, 0.1323], ["Ge", 0.3736, 0.3764, 0.1323], ["Ge", 0.1264, 0.6236, 0.1323], ["Ge", 0.3736, 0.8764, 0.1323], ["Ge", 0.6264, 0.1236, 0.1323], ["Ge", 0.8736, 0.3764, 0.1323], ["Ge", 0.6264, 0.6236, 0.1323], ["Ge", 0.8736, 0.8764, 0.1323], ["Ge", 0.0027, 0.9987, 0.0874], ["Ge", 0.2545, 0.2426, 0.0883], ["Ge", 0.0003, 0.495, 0.087], ["Ge", 0.25, 0.749, 0.0869], ["Ge", 0.5001, 0.0014, 0.0878], ["Ge", 0.7451, 0.2569, 0.0849], ["Ge", 0.499, 0.4993, 0.0864], ["Ge", 0.7543, 0.7453, 0.0876], ["Ge", 0.3677, 0.1099, 0.0403], ["Ge", 0.3733, 0.6253, 0.0411], ["Ge", 0.8821, 0.1333, 0.0437], ["Ge", 0.8663, 0.6054, 0.0405], ["Si", 0.1321, 0.3704, 0.0473], ["Si", 0.1215, 0.8661, 0.0434], ["Si", 0.6118, 0.3754, 0.0383], ["Si", 0.6351, 0.8845, 0.0482], ["Si", 0.2284, 0.9908, 0.999], ["Si", 0.2533, 0.4839, 0.0039], ["Si", 0.7762, 0.9875, 0.0072], ["Si", 0.7123, 0.5177, 0.9964], ["Ge", 0.0449, 0.2243, 0.0003], ["Ge", 0.9699, 0.7597, 0.0017], ["Ge", 0.4497, 0.2709, 0.9962], ["Ge", 0.533, 0.7438, 0.0064], ["Si", 0.997, 0.3056, 0.6695], ["O", 0.1911, 0.565, 0.5232], ["O", 0.9702, 0.7767, 0.8644], ["O", 0.0242, 0.5149, 0.7493], ["O", 0.524, 0.9644, 0.8005], ["O", 0.9667, 0.0748, 0.9255], ["O", 0.7389, 0.2381, 0.8227], ["O", 0.4778, 0.0993, 0.8731], ["Si", 0.9617, 0.4076, 0.8758], ["O", 0.5115, 0.139, 0.7473], ["Si", 0.7517, 0.2303, 0.8726], ["O", 0.0797, 0.0691, 0.8549], ["O", 0.3567, 0.0158, 0.6263], ["O", 0.7484, 0.0504, 0.9624], ["O", 0.7046, 0.7838, 0.4872], ["Si", 0.4025, 0.1992, 0.8995], ["O", 0.139, 0.1341, 0.7763], ["O", 0.0008, 0.9585, 0.7029], ["O", 0.5889, 0.5446, 0.555], ["O", 0.0504, 0.2261, 0.7075], ["O", 0.005, 0.4964, 0.9131], ["O", 0.9002, 0.4994, 0.8426], ["O", 0.5235, 0.331, 0.6951], ["Si", 0.2401, 0.0858, 0.6079], ["O", 0.4095, 0.3227, 0.8741], ["Si", 0.7372, 0.6688, 0.7585], ["O", 0.2292, 0.8857, 0.7629], ["O", 0.9353, 0.0211, 0.5851], ["O", 0.5259, 0.4738, 0.9284], ["O", 0.3759, 0.6376, 0.5651], ["Si", 0.1041, 0.7352, 0.8548], ["O", 0.5973, 0.3029, 0.5448], ["Si", 0.1234, 0.1164, 0.5231], ["O", 0.8692, 0.8812, 0.0002], ["O", 0.5293, 0.3952, 0.615], ["O", 0.723, 0.2003, 0.4884], ["O", 0.1731, 0.7512, 0.477], ["O", 0.6469, 0.641, 0.4252], ["O", 0.1424, 0.1005, 0.9865], ["O", 0.9492, 0.2235, 0.6311], ["Si", 0.4787, 0.4267, 0.6607], ["O", 0.1834, 0.6638, 0.7394], ["O", 0.2298, 0.467, 0.7873], ["O", 0.6381, 0.6388, 0.9872], ["O", 0.4298, 0.8752, 0.8704], ["O", 0.7675, 0.0916, 0.8821], ["O", 0.3855, 0.7439, 0.712], ["O", 0.8776, 0.3803, 0.4598], ["O", 0.259, 0.1636, 0.9043], ["O", 0.8184, 0.9723, 0.5086], ["Si", 0.1359, 0.551, 0.9216], ["Si", 0.797, 0.2407, 0.7762], ["O", 0.5073, 0.8303, 0.9586], ["O", 0.498, 0.9455, 0.7122], ["O", 0.8648, 0.3078, 0.8894], ["Nb", 0.1554, 0.9908, 0.8096], ["O", 0.8677, 0.1206, 0.7629], ["O", 0.0481, 0.0054, 0.5], ["Nb", 0.3794, 0.8166, 0.9228], ["O", 0.499, 0.8081, 0.6367], ["O", 0.2482, 0.2284, 0.6167], ["Si", 0.8879, 0.7641, 0.9056], ["Si", 0.4399, 0.9946, 0.8405], ["O", 0.0701, 0.3161, 0.8633], ["O", 0.817, 0.786, 0.7472], ["O", 0.7945, 0.5513, 0.737], ["Si", 0.1308, 0.9827, 0.6823], ["Si", 0.4796, 0.6262, 0.7179], ["O", 0.5427, 0.7885, 0.5459], ["O", 0.2171, 0.8563, 0.6834], ["O", 0.681, 0.4854, 0.8675], ["O", 0.6406, 0.0646, 0.5522], ["Si", 0.7797, 0.5789, 0.8511], ["Si", 0.2292, 0.368, 0.6297], ["O", 0.0348, 0.2018, 0.5507], ["Si", 0.3369, 0.4089, 0.7598], ["O", 0.2189, 0.4612, 0.5919], ["O", 0.1024, 0.6397, 0.8169], ["Nb", 0.8791, 0.9518, 0.7485], ["O", 0.7391, 0.6481, 0.8093], ["O", 0.9867, 0.9265, 0.7895], ["Si", 0.5294, 0.4145, 0.5646], ["Si", 0.1344, 0.5699, 0.7744], ["O", 0.5156, 0.563, 0.6738], ["Nb", 0.4096, 0.8962, 0.6659], ["O", 0.153, 0.6787, 0.8984], ["O", 0.6874, 0.2821, 0.7467], ["O", 0.3411, 0.3851, 0.983], ["O", 0.4581, 0.2003, 0.9467], ["O", 0.2172, 0.0628, 0.558], ["O", 0.129, 0.0233, 0.6336], ["Si", 0.5453, 0.2762, 0.7416], ["O", 0.0532, 0.2807, 0.9487], ["O", 0.5608, 0.984, 0.4824], ["Si", 0.2494, 0.7847, 0.7293], ["O", 0.1836, 0.849, 0.845], ["O", 0.3122, 0.0364, 0.8233], ["O", 0.8186, 0.8863, 0.9122], ["O", 0.6473, 0.2853, 0.9017], ["Si", 0.8323, 0.0262, 0.9207], ["O", 0.7918, 0.6648, 0.8918], ["O", 0.8882, 0.3506, 0.7724], ["O", 0.9102, 0.8426, 0.4481], ["O", 0.4594, 0.3449, 0.7755], ["O", 0.7791, 0.832, 0.5687], ["O", 0.9649, 0.7271, 0.947], ["Si", 0.8996, 0.4534, 0.7372], ["Nb", 0.3959, 0.4898, 0.8874], ["Si", 0.9302, 0.167, 0.5844], ["O", 0.9998, 0.5814, 0.4817], ["O", 0.1662, 0.5586, 0.9719], ["O", 0.2669, 0.3017, 0.734], ["O", 0.1053, 0.3867, 0.6535], ["O", 0.0225, 0.7541, 0.5379], ["O", 0.3357, 0.4141, 0.6593], ["Nb", 0.6519, 0.907, 0.5249], ["O", 0.3942, 0.4182, 0.5439], ["Nb", 0.9121, 0.8924, 0.5463], ["O", 0.1845, 0.1887, 0.4858], ["Si", 0.0951, 0.6641, 0.5065], ["O", 0.8069, 0.2205, 0.5672], ["Si", 0.6526, 0.4266, 0.9129], ["Si", 0.5638, 0.0062, 0.7531], ["Si", 0.1723, 0.1925, 0.7319], ["O", 0.7462, 0.4558, 0.9515], ["O", 0.4224, 0.5621, 0.8408], ["O", 0.221, 0.0787, 0.7043], ["Si", 0.691, 0.1945, 0.5382], ["Si", 0.2938, 0.5217, 0.5548], ["O", 0.5967, 0.674, 0.7424], ["O", 0.393, 0.5289, 0.7388], ["O", 0.8993, 0.3932, 0.6905], ["O", 0.3748, 0.8681, 0.4524], ["Nb", 0.0916, 0.1818, 0.8998], ["O", 0.4736, 0.6178, 0.4895], ["O", 0.2726, 0.9129, 0.9579], ["O", 0.3726, 0.6584, 0.9221], ["O", 0.7023, 0.9827, 0.7475], ["Si", 0.5014, 0.6527, 0.5387], ["O", 0.2314, 0.4645, 0.9006]]}, "definitions": "The barrier for holes is the channel's valence edge less the insulator's, and that for electrons is the insulator's conduction edge less the channel's. By our own rule, the glass's valence edge passes over one filled level for every 20 anions, which in oxides usually puts it 0.2 to 0.7 eV under the highest, and with nitrogen can put it further. Its conduction edge passes over up to as many empty levels that are spread over fewer than ten atoms.", "run_times": ["r²SCAN and HSE06 on the channel's crystal in our DFT code (8 atoms): 227 s on 16 vCPUs (AMD EPYC).", "melt, quench and vibrations of the glass with PET-MAD, 6 runs (124 atoms): 2,899 to 3,081 s each on 4 vCPUs (AMD EPYC).", "r²SCAN relaxation of the glass in our DFT code, 6 runs (124 atoms): 140 to 520 s each on 16 vCPUs (AMD EPYC, Intel Xeon).", "levels of the glass in our DFT code, once with HSE06 and twice with dielectric-dependent PBE0, 6 runs (124 atoms): 265 to 949 s each on 16 vCPUs (AMD EPYC, Intel Xeon).", "melt and quench of the insulator on the channel with PET-MAD, 10 runs (228 atoms): 927 to 2,066 s each on 16 vCPUs (AMD EPYC).", "r²SCAN relaxation of the stack in our DFT code, 10 runs (228 atoms): 238 to 492 s each on 16 vCPUs (Intel Xeon)."]}